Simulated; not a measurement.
{"formula": "C10H16O5", "space_group": "P1", "property": "electric field gradients and quadrupole couplings", "method": {"name": "r²SCAN+rVV10", "program": "dft", "known_error": "In our tests on 74 crystals, 83 quadrupole couplings of various elements lay typically 10% from the measured ones, and within 25% four times in five, though small ones can be far off."}, "notes": ["The gradients are for atoms at rest. Vzz is the tensor's principal value of largest size. A coupling is the size of eQVzz/h, for the isotope's tabulated quadrupole moment Q (Stone, IAEA, INDC(NDS)-0833, 2021). A site's number counts its element's sites in the structure's order.", "Our tests had no ²H. Where water or a CH₃, NH₃ or NH₄ group turns, a measured coupling is an average, and can be far smaller.", "The remaining notes are on the crystal's structure and ground state.", "In a crystal of molecules, the gap in r²SCAN+rVV10 was typically 35 to 45% narrower than by G₀W₀ in our tests."], "caution": "Some of these results are doubtful; see the notes after them.", "structure": {"cell": {"a": 5.884, "b": 6.654, "c": 7.183, "alpha": 73.98, "beta": 73.5, "gamma": 70.57}, "sites": [["C", "1a", 0, 0, 0], ["C", "1a", 0.0224, 0.9419, 0.8034], ["C", "1a", 0.1078, 0.5366, 0.6857], ["C", "1a", 0.2888, 0.6726, 0.6155], ["C", "1a", 0.4064, 0.3347, 0.1703], ["C", "1a", 0.658, 0.1897, 0.1978], ["C", "1a", 0.7506, 0.2386, 0.3525], ["C", "1a", 0.8146, 0.8332, 0.8539], ["C", "1a", 0.844, 0.6812, 0.7217], ["C", "1a", 0.876, 0.8338, 0.1548], ["H", "1a", -0.0035, 0.0873, 0.6856], ["H", "1a", 0.1367, 0.441, 0.5752], ["H", "1a", 0.1443, 0.4235, 0.8231], ["H", "1a", 0.1778, 0.9943, 0.0242], ["H", "1a", 0.2705, 0.3129, 0.3082], ["H", "1a", 0.353, 0.2938, 0.055], ["H", "1a", 0.3939, 0.8649, 0.3696], ["H", "1a", 0.4092, 0.5045, 0.1279], ["H", "1a", 0.4797, 0.571, 0.6043], ["H", "1a", 0.6227, 0.2178, 0.4957], ["H", "1a", 0.6372, 0.9592, 0.8567], ["H", "1a", 0.7149, 0.5832, 0.7919], ["H", "1a", 0.7633, 0.4056, 0.3083], ["H", "1a", 0.7936, 0.7796, 0.5826], ["H", "1a", 0.9312, 0.1261, 0.3672], ["H", "1a", 0.9812, 0.7256, 0.2643], ["O", "1a", 0.2607, 0.796, 0.7589], ["O", "1a", 0.2522, 0.8065, 0.432], ["O", "1a", 0.6518, 0.9662, 0.2516], ["O", "1a", 0.8247, 0.205, 0.0109], ["O", "1a", 0.8257, 0.7094, 0.0526]], "relaxed_in": "r²SCAN+rVV10", "starting_structure": "a measured one from the Crystallography Open Database"}, "values": {"sites": {"C1": {"Vzz_1e21_V_per_m2": 3.48, "asymmetry": 0.22}, "C2": {"Vzz_1e21_V_per_m2": 3.28, "asymmetry": 0.25}, "C3": {"Vzz_1e21_V_per_m2": -0.55, "asymmetry": 0.23}, "C4": {"Vzz_1e21_V_per_m2": -3.8, "asymmetry": 0.83}, "C5": {"Vzz_1e21_V_per_m2": 0.71, "asymmetry": 0.44}, "C6": {"Vzz_1e21_V_per_m2": 4.04, "asymmetry": 0.99}, "C7": {"Vzz_1e21_V_per_m2": 0.68, "asymmetry": 0.72}, "C8": {"Vzz_1e21_V_per_m2": 4.09, "asymmetry": 0.1}, "C9": {"Vzz_1e21_V_per_m2": -0.79, "asymmetry": 0.91}, "C10": {"Vzz_1e21_V_per_m2": -3.87, "asymmetry": 0.68}, "H1": {"Vzz_1e21_V_per_m2": 2.68, "asymmetry": 0.05, "isotope": "2H", "quadrupole_coupling_size_MHz": 0.185, "highest_NQR_line_MHz": 0.141}, "H2": {"Vzz_1e21_V_per_m2": 2.82, "asymmetry": 0.02, "isotope": "2H", "quadrupole_coupling_size_MHz": 0.195, "highest_NQR_line_MHz": 0.147}, "H3": {"Vzz_1e21_V_per_m2": 2.8, "asymmetry": 0.01, "isotope": "2H", "quadrupole_coupling_size_MHz": 0.193, "highest_NQR_line_MHz": 0.146}, "H4": {"Vzz_1e21_V_per_m2": 2.66, "asymmetry": 0.06, "isotope": "2H", "quadrupole_coupling_size_MHz": 0.183, "highest_NQR_line_MHz": 0.14}, "H5": {"Vzz_1e21_V_per_m2": 2.85, "asymmetry": 0.03, "isotope": "2H", "quadrupole_coupling_size_MHz": 0.197, "highest_NQR_line_MHz": 0.149}, "H6": {"Vzz_1e21_V_per_m2": 2.85, "asymmetry": 0.03, "isotope": "2H", "quadrupole_coupling_size_MHz": 0.197, "highest_NQR_line_MHz": 0.149}, "H7": {"Vzz_1e21_V_per_m2": 3.51, "asymmetry": 0.15, "isotope": "2H", "quadrupole_coupling_size_MHz": 0.242, "highest_NQR_line_MHz": 0.191}, "H8": {"Vzz_1e21_V_per_m2": 2.78, "asymmetry": 0.03, "isotope": "2H", "quadrupole_coupling_size_MHz": 0.192, "highest_NQR_line_MHz": 0.145}, "H9": {"Vzz_1e21_V_per_m2": 2.62, "asymmetry": 0.03, "isotope": "2H", "quadrupole_coupling_size_MHz": 0.181, "highest_NQR_line_MHz": 0.138}, "H10": {"Vzz_1e21_V_per_m2": 2.8, "asymmetry": 0.03, "isotope": "2H", "quadrupole_coupling_size_MHz": 0.194, "highest_NQR_line_MHz": 0.147}, "H11": {"Vzz_1e21_V_per_m2": 2.62, "asymmetry": 0.06, "isotope": "2H", "quadrupole_coupling_size_MHz": 0.181, "highest_NQR_line_MHz": 0.138}, "H12": {"Vzz_1e21_V_per_m2": 2.77, "asymmetry": 0.03, "isotope": "2H", "quadrupole_coupling_size_MHz": 0.192, "highest_NQR_line_MHz": 0.145}, "H13": {"Vzz_1e21_V_per_m2": 2.78, "asymmetry": 0.02, "isotope": "2H", "quadrupole_coupling_size_MHz": 0.192, "highest_NQR_line_MHz": 0.145}, "H14": {"Vzz_1e21_V_per_m2": 2.73, "asymmetry": 0.04, "isotope": "2H", "quadrupole_coupling_size_MHz": 0.189, "highest_NQR_line_MHz": 0.143}, "H15": {"Vzz_1e21_V_per_m2": 2.69, "asymmetry": 0.04, "isotope": "2H", "quadrupole_coupling_size_MHz": 0.186, "highest_NQR_line_MHz": 0.141}, "H16": {"Vzz_1e21_V_per_m2": 2.65, "asymmetry": 0.05, "isotope": "2H", "quadrupole_coupling_size_MHz": 0.183, "highest_NQR_line_MHz": 0.139}, "O1": {"Vzz_1e21_V_per_m2": 17.7, "asymmetry": 0.99, "isotope": "17O", "quadrupole_coupling_size_MHz": 11.0, "highest_NQR_line_MHz": 2.9}, "O2": {"Vzz_1e21_V_per_m2": 15.2, "asymmetry": 0.93, "Vzz_axis": "at 46° to the line to its nearest atom, an H", "isotope": "17O", "quadrupole_coupling_size_MHz": 9.43, "highest_NQR_line_MHz": 2.52}, "O3": {"Vzz_1e21_V_per_m2": -18.1, "asymmetry": 0.85, "Vzz_axis": "at 88° to its shortest bond (to C)", "isotope": "17O", "quadrupole_coupling_size_MHz": 11.2, "highest_NQR_line_MHz": 3.04}, "O4": {"Vzz_1e21_V_per_m2": -18.9, "asymmetry": 0.92, "Vzz_axis": "at 89° to its shortest bond (to C)", "isotope": "17O", "quadrupole_coupling_size_MHz": 11.7, "highest_NQR_line_MHz": 3.13}, "O5": {"Vzz_1e21_V_per_m2": 17.1, "asymmetry": 0.99, "isotope": "17O", "quadrupole_coupling_size_MHz": 10.6, "highest_NQR_line_MHz": 2.81}}}, "ground_state": {"method": "r²SCAN+rVV10", "program": "dft", "energy_above_hull_meV_per_atom": 186, "magnetic_order": "none"}, "notes_on_the_results": {"notes": ["By Löwdin's projections, O1's p orbital along the axis of Vzz holds 1.25 electrons, and the two across it 1.75 each on average; O3's p orbital along the axis of Vzz holds 1.89 electrons, and the two across it 1.43 each on average; O4's p orbital along the axis of Vzz holds 1.89 electrons, and the two across it 1.43 each on average. These counts move charge from anions to cations, so they compare only between sites with like neighbours, and to about 0.03 electron. In our tests such counts followed large changes of a gradient, but not always those of about 10%.", "Where the asymmetry is near 1, Vzz's sign and axis say little.", "The remaining notes are on the crystal's structure and ground state.", "Its volume ends 7% smaller than in the measured structure from which it began. The calculation leaves out thermal and zero-point expansion."]}, "run_times": {"this_property": ["r²SCAN+rVV10 single point with electric field gradients (31 atoms, 175 k-points): 10 s on 16 vCPUs (AMD EPYC).", "r²SCAN+rVV10 single point (31 atoms, 175 k-points): 20 s on 16 vCPUs (AMD EPYC).", "Together these used 8.0 vCPU-minutes."]}}